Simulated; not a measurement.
{"material": "amorphous SiO₂/largely crystalline HfO₂ with an oxide layer of 50% Ge and 50% Mo", "family": "dipole layers between amorphous silica and largely crystalline hafnia", "design": {"dopant": "Mo", "codopant": "Ge", "share": 50}, "added_cations_1e14_per_cm2": {"Ge": 3.63, "Mo": 3.63}, "method": "Learned potentials made this structure. NEP89 quenched the two films, and PET-MAD relaxed them, and then, with every mass set to 25 u, melted the middle of the stack at 5000 K, held it at 3200 K for 4.5 ps, cooled it to 1400 K in 9 ps and then to 100 K, and relaxed it. r²SCAN at 500 eV (PAW, Γ point, dipole correction) then relaxed it for up to 12 steps, towards 0.12 eV/Å. Atoms tagged 0 stayed where the potentials put them, and those tagged 2 moved as one body. The undoped stacks' and crystalline oxides' values were calculated beforehand in the DFT code, with the same PAW files. A threshold shift is the vacuum step of a blank, which is the same stack with a layer of HfO₂, less this stack's.", "check_against_measurements": "This method missed its check: for six elements, differences between mean shifts were 0.32 V off, where 0.25 was allowed and predicting no change gives 0.44. That supports a large change's direction, and not its size. The other quantities are unchecked. No measured shift was compared for Ge. No measured shift was compared for Mo.", "limits": "There is no silicon channel, gate metal or fixed charge, and the layer was put at the interface by hand. The potentials have no explicit long-range electrostatics. PET-MAD's energies favour large dipoles more than r²SCAN's do, so it probably exaggerates differences between layers. The slab's free faces can set its gap. The melt's height is fixed by an assumed volume for each oxide, which the added thickness mostly repeats.", "note": "This is one small glass. Its step scatters from glass to glass by 0.6 to 1.2 V, depending on the layer, so only the mean of many is a prediction. A state's shares are as the DFT code divides it among the atoms, and another division would give other shares.", "zero_of_the_shifts": "The blank only adds HfO₂ to HfO₂, which should shift nothing, yet its vacuum step lies 0.26 ± 0.05 V from that of the stack with no layer, for an unknown cause. So the zero of these shifts is unsure by about that much, and those from the blank were mostly more negative than the measured ones.", "threshold_shift_of_all_cells_V": {"mean": -0.362, "standard_error": 0.067, "cells": 127, "mean_from_the_stack_with_no_layer": -0.097}, "r2SCAN": {"vacuum_step_hafnia_less_silica_eV": -1.55, "slab_gap_eV": 1.951, "highest_filled_state_shares": {"O": 0.97, "Si": 0.0, "Hf": 0.0, "Mo": 0.02, "Ge": 0.0}, "lowest_empty_state_shares": {"O": 0.37, "Si": 0.0, "Hf": 0.04, "Mo": 0.59, "Ge": 0.0}, "threshold_shift_V": -0.068, "largest_force_left_eV_per_angstrom": 0.105, "dopants": {"Ge": {"effective_coordination_number": 4.04, "oxygen_bond_angstrom": 1.762, "share_of_its_oxygens_on_Si": 0.33, "share_of_its_oxygens_on_Hf": 0.47}, "Mo": {"effective_coordination_number": 4.18, "oxygen_bond_angstrom": 1.814, "share_of_its_oxygens_on_Si": 0.15, "share_of_its_oxygens_on_Hf": 0.6}}, "Si_O_Si_bridges": 44, "oxygens_on_one_Si": 8, "O_O_bonds": 0}, "structure_from_the_learned_potentials": {"cell_angstrom": [10.5, 10.5, 30.0], "elements": "O O O O O O Si Si O Si Si O Si Si O O O Si O O O O O Si O Si O O O O O O Si O O Si Si Si O Si O O O O Si O O O Si O O Si Si Si O Si O O O Si O Si O O O Si O O O Si O O O Hf O Hf O O Hf O O O O O Hf Hf O O O O O O Hf O Hf O O O O Hf O O O O O O Hf Hf Hf Hf O O Hf O O O Hf Hf O O O Hf O O O Hf Hf Hf O Hf O O O Hf Hf O O Hf O O O O O Hf O O Mo O O Ge O Mo O O O O Mo O Mo O O O O Ge O O O O O Ge O Ge", "tags": "0100101101011100000011111000011001011101100101010000111000100011111111112112211222121222121121121111222111121211222221222121222221211211121121111111111111111111111111111111", "positions_angstrom": [[6.141, 8.973, 7.493], [9.798, 6.002, 11.012], [9.391, 1.949, 9.253], [10.166, 5.298, 6.447], [3.241, 8.648, 11.587], [6.963, 2.756, 8.606], [8.318, 3.208, 9.326], [1.408, 0.042, 14.023], [1.742, 6.793, 5.675], [4.551, 8.769, 10.657], [8.683, 5.002, 7.053], [8.782, 0.269, 11.265], [7.005, 2.318, 14.011], [5.419, 0.173, 12.714], [5.403, 3.307, 6.648], [3.148, 7.397, 7.852], [1.824, 9.548, 8.176], [3.17, 6.574, 6.447], [3.683, 3.306, 8.626], [4.172, 9.455, 9.242], [5.667, 9.592, 11.523], [0.295, 3.516, 14.334], [1.02, 7.661, 9.962], [3.126, 4.02, 10.099], [5.119, 7.324, 10.293], [0.199, 6.823, 6.197], [8.494, 9.266, 6.769], [4.538, 7.1, 5.719], [6.724, 8.22, 5.198], [3.636, 3.359, 13.577], [2.129, 1.235, 13.211], [7.877, 6.436, 6.832], [0.592, 8.653, 8.763], [2.666, 2.87, 11.136], [10.077, 9.801, 9.246], [9.219, 1.8, 10.955], [2.286, 8.027, 12.733], [8.651, 9.709, 10.05], [7.638, 0.006, 9.007], [8.289, 6.626, 11.235], [6.24, 3.172, 17.588], [3.407, 5.007, 6.699], [8.854, 4.558, 8.627], [1.577, 6.66, 12.235], [5.357, 8.448, 6.136], [10.463, 4.349, 17.332], [4.016, 9.436, 6.478], [4.381, 1.236, 12.103], [8.147, 7.855, 5.987], [7.968, 3.675, 6.368], [6.979, 1.038, 6.66], [7.304, 10.127, 7.481], [3.188, 2.218, 12.523], [5.525, 5.799, 10.067], [6.714, 1.115, 12.976], [4.506, 4.257, 7.614], [0.11, 7.644, 7.599], [5.345, 5.358, 8.528], [8.327, 8.188, 10.623], [3.329, 9.028, 7.927], [9.567, 7.525, 5.219], [6.842, 2.643, 6.996], [8.13, 3.062, 10.947], [10.496, 0.718, 14.363], [7.818, 6.411, 12.822], [10.06, 2.179, 13.786], [4.425, 4.795, 10.753], [3.146, 7.745, 14.086], [7.112, 5.762, 10.464], [0.916, 6.272, 10.789], [1.224, 9.209, 13.117], [10.218, 2.194, 12.159], [10.412, 3.615, 24.8], [2.562, 1.399, 17.509], [10.492, 7.816, 20.885], [10.41, 10.305, 23.275], [5.16, 9.187, 22.988], [6.887, 5.32, 21.024], [5.183, 6.588, 20.612], [5.159, 6.465, 22.788], [5.161, 3.935, 22.978], [6.908, 3.616, 24.798], [3.413, 5.324, 21.177], [8.66, 9.19, 22.982], [5.116, 1.122, 20.654], [6.91, 5.054, 23.268], [10.412, 6.421, 24.74], [10.408, 1.172, 24.752], [5.094, 9.882, 19.523], [1.659, 9.185, 22.983], [6.686, 0.609, 17.945], [3.332, 0.214, 21.203], [1.659, 7.713, 24.372], [8.78, 8.114, 19.137], [1.611, 1.267, 20.709], [8.661, 3.94, 22.986], [1.158, 2.065, 16.394], [6.683, 5.751, 17.772], [0.021, 5.296, 21.086], [7.152, 9.406, 19.322], [5.168, 1.214, 22.791], [8.66, 6.467, 22.786], [3.407, 8.861, 24.802], [6.799, 7.839, 20.656], [6.928, 0.117, 21.118], [4.243, 2.086, 18.919], [8.504, 1.631, 20.616], [1.66, 2.466, 24.377], [8.702, 6.756, 20.671], [5.159, 7.714, 24.375], [9.302, 6.889, 16.106], [10.425, 2.514, 20.767], [10.412, 5.052, 23.269], [3.41, 6.418, 24.744], [1.664, 6.462, 22.786], [10.408, 8.862, 24.799], [3.41, 10.299, 23.274], [0.005, 9.231, 19.323], [6.909, 6.422, 24.743], [6.91, 8.863, 24.801], [8.661, 1.22, 22.791], [7.082, 4.284, 19.124], [1.662, 3.933, 22.982], [6.474, 7.016, 15.281], [3.411, 3.612, 24.799], [3.411, 5.051, 23.269], [8.659, 7.717, 24.37], [5.162, 2.468, 24.373], [3.412, 1.17, 24.743], [3.542, 8.817, 18.764], [1.656, 1.213, 22.794], [10.122, 9.366, 17.27], [3.867, 2.64, 16.377], [6.91, 10.305, 23.276], [10.373, 4.056, 19.312], [6.629, 2.571, 20.457], [8.813, 0.117, 19.372], [8.66, 2.467, 24.377], [1.943, 5.096, 19.291], [3.328, 2.783, 21.162], [6.914, 1.173, 24.751], [3.505, 7.831, 20.654], [2.351, 10.125, 15.336], [1.692, 6.718, 20.655], [8.663, 2.948, 19.047], [5.074, 5.053, 15.352], [3.314, 3.881, 19.76], [4.256, 8.202, 16.572], [4.881, 4.661, 19.349], [5.852, 7.106, 17.054], [4.861, 7.272, 18.646], [5.594, 1.642, 17.058], [5.154, 6.24, 12.928], [1.659, 7.952, 18.945], [1.834, 2.706, 19.029], [4.924, 9.947, 14.1], [6.37, 5.746, 13.944], [2.272, 4.742, 15.777], [8.773, 8.464, 16.427], [6.614, 3.862, 13.636], [8.824, 5.402, 19.251], [0.187, 10.417, 21.082], [8.555, 2.335, 14.323], [3.733, 3.983, 15.21], [1.82, 5.077, 10.074], [6.198, 1.759, 15.341], [8.507, 9.223, 14.943], [6.964, 8.528, 17.35], [1.846, 0.043, 18.908], [0.83, 3.748, 15.991], [4.2, 0.233, 17.15], [3.779, 9.04, 15.086]]}, "structure_after_r2SCAN": {"cell_angstrom": [10.5, 10.5, 30.0], "elements": "O O O O O O Si Si O Si Si O Si Si O O O Si O O O O O Si O Si O O O O O O Si O O Si Si Si O Si O O O O Si O O O Si O O Si Si Si O Si O O O Si O Si O O O Si O O O Si O O O Hf O Hf O O Hf O O O O O Hf Hf O O O O O O Hf O Hf O O O O Hf O O O O O O Hf Hf Hf Hf O O Hf O O O Hf Hf O O O Hf O O O Hf Hf Hf O Hf O O O Hf Hf O O Hf O O O O O Hf O O Mo O O Ge O Mo O O O O Mo O Mo O O O O Ge O O O O O Ge O Ge", "tags": "0100101101011100000011111000011001011101100101010000111000100011111111112112211222121222121121121111222111121211222221222121222221211211121121111111111111111111111111111111", "positions_angstrom": [[6.141, 8.973, 7.493], [9.902, 5.998, 10.917], [9.391, 1.949, 9.253], [10.166, 5.298, 6.447], [3.37, 8.637, 11.594], [6.963, 2.756, 8.606], [8.323, 3.205, 9.329], [1.583, 0.164, 14.03], [1.742, 6.793, 5.675], [4.635, 8.748, 10.609], [8.683, 5.002, 7.053], [8.783, 0.258, 11.26], [7.086, 2.443, 13.74], [5.506, 0.203, 12.483], [5.403, 3.307, 6.648], [3.148, 7.397, 7.852], [1.824, 9.548, 8.176], [3.17, 6.574, 6.447], [3.683, 3.306, 8.626], [4.172, 9.455, 9.242], [5.829, 9.542, 11.396], [0.251, 3.632, 14.142], [1.088, 7.714, 9.97], [3.186, 4.057, 10.087], [5.168, 7.309, 10.205], [0.199, 6.823, 6.197], [8.494, 9.266, 6.769], [4.538, 7.1, 5.719], [6.724, 8.22, 5.198], [4.17, 3.129, 13.417], [2.251, 1.366, 13.199], [7.877, 6.436, 6.832], [0.592, 8.653, 8.763], [2.702, 2.938, 11.134], [10.077, 9.801, 9.246], [9.252, 1.777, 10.923], [2.406, 8.074, 12.754], [8.654, 9.712, 10.033], [7.638, 0.006, 9.007], [8.4, 6.628, 11.126], [6.894, 3.378, 17.289], [3.407, 5.007, 6.699], [8.854, 4.558, 8.627], [1.638, 6.736, 12.25], [5.357, 8.448, 6.136], [11.086, 4.601, 17.052], [4.016, 9.436, 6.478], [4.322, 1.038, 11.774], [8.147, 7.855, 5.987], [7.968, 3.675, 6.368], [6.979, 1.038, 6.66], [7.304, 10.127, 7.481], [3.358, 2.169, 12.38], [5.587, 5.786, 10.06], [6.662, 1.31, 12.68], [4.506, 4.257, 7.614], [0.11, 7.644, 7.599], [5.345, 5.358, 8.528], [8.372, 8.171, 10.526], [3.329, 9.028, 7.927], [9.567, 7.525, 5.219], [6.842, 2.643, 6.996], [8.179, 3.058, 10.955], [10.657, 0.818, 14.356], [8.044, 6.499, 12.728], [10.158, 2.201, 13.656], [4.512, 4.769, 10.762], [3.305, 7.817, 14.092], [7.18, 5.752, 10.438], [1.011, 6.325, 10.789], [1.412, 9.305, 13.166], [10.356, 2.134, 12.036], [11.095, 3.924, 24.485], [2.935, 1.568, 17.135], [11.152, 8.105, 20.557], [11.093, 10.614, 22.96], [5.844, 9.496, 22.672], [7.56, 5.584, 20.72], [5.839, 6.856, 20.321], [5.843, 6.774, 22.473], [5.844, 4.244, 22.663], [7.592, 3.925, 24.482], [4.09, 5.592, 20.859], [9.343, 9.499, 22.667], [5.823, 1.369, 20.361], [7.593, 5.363, 22.953], [11.096, 6.73, 24.425], [11.091, 1.481, 24.436], [5.785, 10.108, 19.274], [2.342, 9.494, 22.668], [7.212, 0.813, 17.596], [4.0, 0.518, 20.875], [2.343, 8.022, 24.057], [9.436, 8.346, 18.762], [2.259, 1.551, 20.403], [9.344, 4.249, 22.671], [1.575, 2.268, 16.003], [7.323, 5.97, 17.515], [0.702, 5.599, 20.771], [7.801, 9.651, 19.004], [5.851, 1.523, 22.476], [9.343, 6.777, 22.47], [4.09, 9.17, 24.487], [7.488, 8.092, 20.335], [7.649, 0.37, 20.805], [4.972, 2.35, 18.701], [9.238, 1.846, 20.291], [2.343, 2.775, 24.061], [9.37, 7.016, 20.349], [5.843, 8.023, 24.06], [9.904, 6.932, 16.004], [11.111, 2.822, 20.474], [11.096, 5.361, 22.954], [4.094, 6.728, 24.429], [2.348, 6.771, 22.471], [11.092, 9.172, 24.484], [4.093, 10.608, 22.959], [0.656, 9.486, 19.007], [7.593, 6.731, 24.428], [7.594, 9.172, 24.485], [9.344, 1.529, 22.476], [7.756, 4.494, 18.837], [2.345, 4.242, 22.667], [6.741, 7.169, 15.071], [4.095, 3.922, 24.484], [4.094, 5.36, 22.954], [9.343, 8.027, 24.055], [5.845, 2.777, 24.058], [4.096, 1.48, 24.428], [4.19, 9.15, 18.438], [2.34, 1.522, 22.478], [10.85, 9.494, 16.933], [4.225, 2.961, 16.34], [7.594, 10.614, 22.96], [11.046, 4.33, 19.022], [7.349, 2.804, 20.168], [9.461, 0.361, 18.975], [9.344, 2.776, 24.062], [2.625, 5.345, 18.969], [3.928, 3.095, 20.86], [7.598, 1.482, 24.436], [4.178, 8.101, 20.384], [2.643, 10.324, 15.295], [2.391, 7.004, 20.331], [9.358, 3.181, 18.738], [5.374, 5.13, 15.148], [3.982, 4.129, 19.435], [4.674, 8.457, 16.413], [5.555, 4.905, 19.06], [6.443, 7.31, 16.848], [5.486, 7.541, 18.381], [6.044, 1.902, 16.912], [5.364, 6.371, 12.741], [2.343, 8.228, 18.65], [2.497, 2.924, 18.696], [5.11, 10.05, 13.926], [6.575, 5.865, 13.768], [2.56, 4.838, 15.076], [9.435, 8.533, 16.26], [6.867, 4.019, 13.384], [9.481, 5.642, 18.955], [0.745, 10.763, 20.786], [8.617, 2.244, 14.076], [4.078, 4.026, 14.923], [1.929, 5.154, 10.069], [6.292, 1.978, 15.103], [9.113, 9.136, 14.72], [7.568, 8.716, 17.07], [2.368, 0.304, 18.664], [1.155, 3.925, 15.601], [4.626, 0.432, 17.024], [4.015, 9.162, 14.958]]}, "run_times": ["melt and quench of 2 cells with the learned potential PET-MAD, 64 runs (172 atoms): 2,213 to 8,244 s each on 4 vCPUs (AMD EPYC, Intel Xeon).", "r²SCAN relaxation, 128 runs (172 atoms): 115 to 1,035 s each on 16 vCPUs (AMD EPYC, Intel Xeon).", "HSE06 single point, 4 runs (172 atoms): 483 to 725 s each on 16 vCPUs (AMD EPYC, Intel Xeon)."]}